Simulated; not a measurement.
{"formula": "Ta5Ni", "space_group": "C2/m", "property": "orbital make-up of the electronic states", "method": {"name": "r²SCAN, with Löwdin's projections of the states", "program": "our DFT code", "known_error": "In our tests on 61 crystals, our DFT code and VASP agreed within 0.05 eV on a centre and 1 point on a share nine times in ten, but another choice of orbitals often changes a share by 10 to 60% of itself, and typically moves a centre by 0.1 eV, or by 0.3 for an early metal's d and 0.7 for a metal's p."}, "notes": ["Our DFT code projects the states on free atoms' orbitals, made orthogonal by Löwdin's method, and our own script averages over energy, so counts and shares are approximate.", "A shell's centre is the mean energy of the middle 80% of its filled states, over all its element's atoms, and its marks are the means around their 10% and 90% points. Its count includes its share of the bonds, so a formally empty shell has one too.", "Energies are from the Fermi level, and states are counted down to −12 eV, or −17 for Ta 5d. A shell may have gaps between its marks, so its centre is a mean and needn't be a level. Weight in a distant band can pull a mark far out, and the centre too.", "Densities of states are of both spins, and are converged to about 5%, except beside narrow peaks and in dips. Those at the Fermi level are averaged over about 0.1 eV, so beside a steep edge they take in its tail.", "The rest of the states lies in shells that aren't named, such as most elements' outer s, or in no orbital, as between the atoms. Most metals' empty p shells aren't projected on, so their neighbours' counts and shares take in part of that weight.", "These states are calculated without spin–orbit coupling, which would split Ta 5d."], "structure": {"cell": {"a": 10.256, "b": 3.315, "c": 6.267, "beta": 108.3}, "sites": [["Ta", "2a", 0, 0, 0], ["Ta", "4i", 0.3362, 0, 0.1735], ["Ta", "4i", 0.3387, 0, 0.6654], ["Ni", "2c", 0, 0, 0.5]], "relaxed_in": "r²SCAN", "starting_structure": "a calculated one from the Alexandria database"}, "values": {"filled_shells": {"Ta 5d": {"electrons_per_atom": 4.0, "centre_eV": -2.14, "lower_mark_eV": -4.2, "upper_mark_eV": -0.5}, "Ni 3d": {"electrons_per_atom": 8.7, "centre_eV": -2.33, "lower_mark_eV": -3.5, "upper_mark_eV": -1.1}}, "states_at_the_fermi_level_per_eV_per_atom": 0.8, "mean_states_per_eV_per_atom_in_ranges_from_the_fermi_level": {"−1.5 to 0 eV": 1.15, "−0.3 to 0 eV": 0.83, "0 to 0.3 eV": 0.89, "0 to 1.5 eV": 0.8}, "shares_at_the_fermi_level_percent": {"Ta 5d": 70, "Ni 3d": 14, "the rest": 16}, "states_at_the_fermi_level_per_eV_per_atom_of_its_element": {"Ta 5d": 0.67, "Ni 3d": 0.66}}, "ground_state": {"method": "r²SCAN", "program": "our DFT code", "energy_above_hull_meV_per_atom": 108, "magnetic_order": "none"}, "notes_on_the_results": {"notes": ["Within 1.5 eV of the Fermi level the density of states, per eV and atom and averaged over about 0.1 eV, is highest (1.49) at the lower end of that range. Within 1.5 eV of the Fermi level it is lowest (0.60) at +0.75 eV."]}, "run_times": {"this_property": ["Our DFT code, r²SCAN single point with density of states (6 atoms, 726 k-points, 4,851-point k-mesh for the density of states): 88 s on 16 vCPUs (Intel Xeon)."]}}